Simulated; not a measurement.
{"formula": "InAl7N8", "space_group": "Cm", "property": "a dopant's or impurity's charge states, levels and formation energy", "of": {"defect": "interstitial Li"}, "series": ["Guests between the atoms in InAl7N8 (Cm)", "Li between the atoms in different crystals"], "results": {"r²SCAN": {"method": {"name": "r²SCAN supercell at one k-point, searched from several starting structures in PBEsol, corrected for its size, and set against HSE06's band edges, with the energies of the states that are stable or nearly so from a larger supercell of 128 atoms", "program": "VASP 6.6.1 for the supercells and the alignment of the band edges, and our DFT code for the host's permittivities, gap in HSE06 and competing phases, with our own scripts for the search, the relaxations and the size correction", "known_error": "As it's run here, against 10 measured levels of interstitials (all in Si or Ge), this method was 0.08 eV off on average, or 7% of the gap (18% at worst), where guessing mid-gap is 27% off. Any that it didn't find in the gap (2) count as at its edge. That passed our mark. The tests of the method as it's run here weren't blind: the calculation, and our rules for which values count, were refined after results on those cases had been seen, though nothing was fitted to them. Formation energies were checked only for 8 interstitial 3d metals in Si, and were 0.43 eV (16%) from measured ones on average, and mostly too low.", "formation_energies": "They are VASP's, all lowered by 0.03 eV, which is our DFT code's difference from it on single points at a charge of +1, each with its own elements. That is because VASP's PAW files here are lighter."}, "values": {"host_band_gap_in_HSE06_eV": 4.53, "stable_charges": [1, 0], "transition_levels": [{"charges": "+1/0", "rests_on": "a hydrogen-like model with r²SCAN's band mass", "above_valence_band_eV": 4.48, "below_conduction_band_eV": 0.05, "kind": "shallow donor"}], "formation_energy_with_fermi_level_at_valence_band_top_eV": {"+1": -0.91, "0": 3.56}, "formation_energy_with_fermi_level_in_mid_gap_eV": 1.35, "growth_for_these_energies": {"chemical_potentials_from_elements_at_0_K_eV": {"Li": -0.88}, "in_equilibrium_with": ["the phases into which the crystal would decompose, in its place", "elemental In", "solid InN from the Materials Project", "solid LiInN (structure from our own calculations)"]}}, "bader_charges": {"method": "Bader's partition of r²SCAN's density in our DFT code, on VASP's structures and spins, in units of e. They are usually much smaller than formal charges.", "by_the_cell's_charge": {"+1": {"guest": 0.84, "nearest_neighbours": [{"element": "Al", "count": 3, "mean_charge": 2.49, "in_the_perfect_crystal": 2.5}, {"element": "N", "count": 4, "mean_charge": -2.28, "in_the_perfect_crystal": -2.27}]}}}, "second_code": {"method": "Our DFT code repeated the stable states in r²SCAN as single points on VASP's structures and spins, with its own PAW files and its own energies of the elements. It then searched each for a lower electronic state, with the spin free and the atoms held. The structures, the band edges, any change in a larger supercell and any hydrogen-like estimate are taken from the first calculation, so those aren't checked.", "formation_energy_from_the_elements_in_mid_gap": {"VASP_eV": 0.51, "dft_eV": 0.47, "difference_as_percent": -6.1}, "search_by_charge": {"+1": "It found no state more than 0.05 eV lower."}}}, "HSE06": {"method": {"name": "HSE06 supercell at one k-point, with the atoms relaxed from where r²SCAN left them after a search in PBEsol, and corrected for its size, with r²SCAN's changes of energy in a larger supercell of 128 atoms", "program": "Our DFT code, after the semilocal runs in VASP 6.6.1, with our own scripts for the search, the relaxations and the size correction", "known_error": "As it's run here, against 9 measured levels of interstitials (all in Si or Ge), this method was 0.13 eV off on average, or 12% of the gap (28% at worst), where guessing mid-gap is 26% off. Any that it didn't find in the gap (2) count as at its edge. That missed our pass mark, since it lacked over a fifth of the levels. It gave no value for 1 more. The tests of the method as it's run here weren't blind: the calculation, and our rules for which values count, were refined after results on those cases had been seen, though nothing was fitted to them."}, "values": {"host_band_gap_eV": 4.54, "stable_charges": [1, 0], "transition_levels": [{"charges": "+1/0", "rests_on": "a hydrogen-like model with r²SCAN's band mass", "above_valence_band_eV": 4.49, "below_conduction_band_eV": 0.05, "kind": "shallow donor"}]}}, "DD-RSH-CAM": {"method": {"name": "DD-RSH-CAM supercell at one k-point, with the atoms relaxed from where r²SCAN left them after a search in PBEsol, and corrected for its size, with r²SCAN's changes of energy in a larger supercell of 128 atoms", "program": "Our DFT code, after the semilocal runs in VASP 6.6.1, with our own scripts for the search, the relaxations and the size correction", "known_error": "As it's run here, against 9 measured levels of interstitials (all in Si or Ge), this method was 0.23 eV off on average, or 20% of the gap (54% at worst), and mostly too high, where guessing mid-gap is 26% off. Any that it didn't find in the gap (2) count as at its edge. That missed our pass mark, since it lacked over a fifth of the levels. It gave no value for 1 more. The tests of the method as it's run here weren't blind: the calculation, and our rules for which values count, were refined after results on those cases had been seen, though nothing was fitted to them."}, "values": {"host_band_gap_eV": 5.22, "stable_charges": [1, 0], "transition_levels": [{"charges": "+1/0", "rests_on": "a hydrogen-like model with r²SCAN's band mass", "above_valence_band_eV": 5.16, "below_conduction_band_eV": 0.05, "kind": "shallow donor"}]}}}, "agreement": "The functionals r²SCAN, HSE06 and DD-RSH-CAM agree that this defect can turn positive (a donor level), and that it is stable at a charge of +1 and 0. A level counts here however deep it is, and needn't dope the crystal. The one level that can be compared is (+1/0): r²SCAN, HSE06 and DD-RSH-CAM make it shallow by the same hydrogen-like model, and differ by under 1% of the gap. These results aren't independent: the hybrids start from r²SCAN's structures and spins, or from each other's, and try no other charge, and r²SCAN takes HSE06's band edges.", "formation_energy_from_the_elements_in_mid_gap": {"about": "The guest comes from its element at 0 K, and any atom that it replaces returns to its own, so no compound limits their chemical potentials. The Fermi level is in the middle of HSE06's gap, and each method has its own lowest charge there. The elements have r²SCAN's structures and magnetic orders in each method, but for weak moments and moves worth under 0.05 eV, and any change that r²SCAN found in a larger supercell is added in each. Unless it's noted otherwise, the r²SCAN and rev-vdW-DF2 values are VASP's, shifted by our DFT code's difference from it on single points in r²SCAN. The HSE06 value comes from the same code and supercells as its levels, with no dispersion forces. The rev-vdW-DF2 value comes from single points in VASP on r²SCAN's structures and spins, at each charge within 0.5 eV of the lowest in r²SCAN. HSE06's and rev-vdW-DF2's formation energies haven't been checked against measurements.", "r²SCAN": {"program": "VASP, shifted towards our DFT code", "charge": 1, "energy_eV": 0.47}, "HSE06": {"program": "our DFT code", "charge": 1, "energy_eV": 0.49, "by_charge_with_fermi_level_at_valence_band_top_eV": {"+1": -1.78}}, "rev-vdW-DF2": {"program": "VASP, shifted towards our DFT code", "charge": 1, "energy_eV": 0.55}, "agreement": {"on_the_sign": "they agree", "spread_eV": 0.08, "spread_as_percent_of_the_mean_size": 16}}, "explaining_quantities": {"about": "These are for the first supercell, and the charges that came out stable, except those whose energy is only an estimate. Each functional relaxes from the last one's structure, and stops once it's predicted to gain under 8 meV more (16 in r²SCAN, after its first step), so distances may be a few hundredths of an Å off its own minimum, or still the last one's. One k-point can split bonds that should be equal, by as much as 6% for a soft centre in a narrow gap, and so a splitting of that size doesn't show a real distortion. A guest's move off its site may be false too. Orbitals are Kohn–Sham ones at the supercell's one k-point, which misses the band edges, and count from that functional's own valence-band top with no correction for the cell's charge, so they aren't transition levels. The nearest atoms needn't all be bonded.", "host_band_edges_on_r²SCAN's_structure_with_the_mean_potentials_aligned": {"r²SCAN": {"valence_band_top_eV": 0.0, "conduction_band_bottom_eV": 3.81}, "HSE06": {"valence_band_top_eV": -0.63, "conduction_band_bottom_eV": 3.9}}, "host_static_permittivity_in_r²SCAN_principal_values": [8.3, 8.3, 9.5], "r²SCAN": {"moments_and_shares": "within VASP's atomic spheres", "by_charge": {"+1": {"no_atom_moved_in_this_functional": true, "nearest_atoms_Å": {"N": [1.88, 1.88, 1.88, 2.25], "Al": [2.2, 2.21, 2.25]}, "largest_move_of_a_host_atom_Å": 0.15, "the_cell's_moment_μB": 0, "highest_filled_orbital": {"eV": -0.15, "percent_on_the_guest": 0}, "lowest_empty_orbital": {"eV": 4.62, "percent_on_the_guest": 1}}}}, "HSE06": {"moments_and_shares": "Hirshfeld's and Voronoi's, in our DFT code", "by_charge": {"+1": {"nearest_atoms_Å": {"N": [1.87, 1.88, 1.88, 2.26], "Al": [2.2, 2.2, 2.25]}, "largest_move_of_a_host_atom_Å": 0.14, "the_cell's_moment_μB": 0, "highest_filled_orbital": {"eV": -0.15, "percent_on_the_guest": 0}, "lowest_empty_orbital": {"eV": 5.4, "percent_on_the_guest": 1}}}}, "DD-RSH-CAM": {"moments_and_shares": "Hirshfeld's and Voronoi's, in our DFT code", "by_charge": {"+1": {"nearest_atoms_Å": {"N": [1.87, 1.87, 1.87, 2.27], "Al": [2.19, 2.2, 2.25]}, "largest_move_of_a_host_atom_Å": 0.14, "the_cell's_moment_μB": 0, "highest_filled_orbital": {"eV": -0.15, "percent_on_the_guest": 0}, "lowest_empty_orbital": {"eV": 6.17, "percent_on_the_guest": 1}}}}}, "structure": {"host": {"relaxed_in": "r²SCAN", "relaxed_by": "our DFT code", "cell": {"a": 10.17, "b": 6.315, "c": 7.464, "beta": 132.77}, "sites": [["In", "2a", 0, 0, 0], ["Al", "2a", 0.0872, 0, 0.6678], ["Al", "2a", 0.5008, 0, 0.0076], ["Al", "2a", 0.5767, 0, 0.6676], ["Al", "4b", 0.2497, 0.2528, 0.5039], ["Al", "4b", 0.3373, 0.2498, 0.1753], ["N", "2a", 0.2086, 0, 0.0022], ["N", "2a", 0.277, 0, 0.6695], ["N", "2a", 0.6919, 0, 0.0059], ["N", "2a", 0.7506, 0, 0.6437], ["N", "4b", 0.0273, 0.2674, 0.1858], ["N", "4b", 0.439, 0.2528, 0.5054]], "starting_structure": "an ordered model of a disordered alloy, made by putting other elements into a structure from the Materials Project or the Crystallography Open Database and relaxing it with the learned potential PET-OMat"}, "defect_in_r²SCAN": {"supercell_vectors_Å": [[-5.07, 6.315, 5.478], [5.07, 6.315, -5.478], [-5.1, 6.315, -5.481]], "the_16_nearest_atoms_from_the_guest_by_charge_Å": {"+1": [["N", 0.86, 1.46, -0.8], ["N", 0.86, -1.46, -0.81], ["N", 0.81, 0.0, 1.69], ["Al", -1.07, -1.69, -0.93], ["Al", -1.07, 1.69, -0.93], ["Al", -1.13, 0.0, 1.95], ["N", -1.4, 0.0, -1.76], ["Al", 1.57, 0.0, -1.83], ["Al", 1.57, 1.6, 0.95], ["Al", 1.57, -1.6, 0.95], ["N", -1.61, 1.58, 0.93], ["N", -1.61, -1.58, 0.93], ["Al", -0.95, 0.0, -3.63], ["Al", -0.94, 3.16, 1.83], ["N", 0.96, 0.0, -3.64], ["Al", -0.94, -3.16, 1.83]]}}}, "notes": {"on all the methods": ["Charges from +1 to −1 were calculated, in a supercell of 64 atoms whose images lie 9.8 Å apart. There, at one mean-value k-point, away from Γ, VASP relaxed 73 defect structures with PBEsol, and then, with r²SCAN, the best at each charge that the defect held. A relaxation stops, often at its first step in the second functional, once it is predicted to gain under 4 meV more in the first or 8 meV in the second (16 after its first step), and that gain is counted. One that runs out of steps may have up to 50 meV left. The size correction (after Kumagai and Oba) uses a static permittivity of 8.3 to 9.5 by axis. Of the structures in PBEsol, 24 began from random places, at a charge of +1. An earlier best structure at each such charge was also relaxed further in PBEsol, towards a tolerance of 0.2 meV. Where PBEsol left other forms near the best there, the lowest few were relaxed in r²SCAN too. Last, one in PBEsol began from the best structure of a nearby charge. That stage found no clearly lower state that is counted.", "Only its likeliest places and some random ones were calculated, so a lower one may have been missed.", "A guest that takes a host atom's site, and leaves that atom between the others, can count as this defect too, but the search often misses such forms. The values aren't compared with those of the two as separate defects, which may cost less.", "Only the nearest neighbours are listed, so longer bonds may be left out.", "Every value leaves out spin–orbit coupling, which in r²SCAN hardly changes the host's gap.", "The host was relaxed with its symmetry kept. On a coarser k-mesh that both codes took, VASP's gap with the supercell's PAW files differs from our DFT code's in HSE06 by −0.011 eV (−0.2%), and in DD-RSH-CAM by −0.041 eV (−0.8%). The conduction-band bottom is set by our DFT code's gap, so depths below it from VASP's cells would change by as much against VASP's own.", "DD-RSH-CAM's share of exact exchange comes from the electronic permittivity in r²SCAN, and wasn't made self-consistent. Fitted to the screening in the random-phase approximation on r²SCAN's bands, its inverse range is 1.43 Å⁻¹.", "The search can still miss a lower structure. In 91 settled defects of a random sample, twelve further random starting structures at each charge that they held lowered the least energy at some Fermi level by over 0.1 eV in 11, in r²SCAN's first supercell. The median of those falls was 0.4 eV (17% of the gap), and the largest 1.9 eV. Counting unstable charges too, 27 of 424 states fell by over 0.1 eV. This record's search had one more round than was tested there, and how often that still misses a structure wasn't measured.", "To scale any error here, 0.1 eV is 2.2% of this crystal's gap in HSE06. The tests and other runs of ours that the methods' notes cite mostly used earlier builds of the programs."], "on r²SCAN": ["Aligned by the mean electrostatic potential, HSE06's valence-band top lies 0.63 eV below r²SCAN's, and its conduction-band bottom 0.09 eV above r²SCAN's, whose gap is 3.81 eV with the supercell's settings. Unless it is said below, a deep level stays put while those edges move, so its depth changes by that edge's shift.", "With r²SCAN, VASP also relaxed the states that are stable or nearly so in a larger supercell, of 128 atoms whose images lie 12.0 Å apart, and corrected them likewise. That changed their energies by −0.01 eV at +1. The results include those changes, while the structures are the first cell's. Any other charge takes the change of the nearest one that was repeated. Counting from the valence-band top, the first cell alone gave (+1/0) shallow, about 0.054 eV from the conduction-band bottom by a hydrogen-like model.", "The level (+1/0) is shallow: no deeper state of its electron was found by a search that began in PBEsol, and a hydrogen-like model with a calculated band mass of 0.3 free-electron masses binds it by roughly 0.054 eV.", "At a charge of +1, it has 4 N at 1.88 to 2.25 Å and 3 Al at 2.20 to 2.25 Å.", "By these energies the crystal can't form from N₂ at 1000 K and 1 bar (−1.03 eV for N), so, of the growths that its competing phases allow, the one that needs the least of that gas is taken, whether or not it is the best. These energies put the crystal 45 meV per atom above its competing phases of other formulas, so it is taken as level with them, which narrows the chemical potentials' range or fixes them. From its element at 0 K, whatever else that would form, it costs 0.88 eV less.", "With the Fermi level at the valence-band top, the formation energy is 9.28 eV at a charge of −1. By these runs that charge is never stable, and in a larger cell the defect may not keep it.", "With the Fermi level less than 0.91 eV above the valence-band top its energy is below zero, so it would form until it had pushed the Fermi level back.", "HSE06 often makes so wide a gap too narrow, by a few tenths of an eV or, in the widest, by over 2 eV, so levels may lie further from one edge or both than is given, and one just inside the true gap may be missed. The edges' error also passes into the formation energies of charged states, and of those with a shallow or localised carrier.", "The chemical potentials rest on energies at 0 K in r²SCAN, by our DFT code, of the elements, the host and any competing phases, each relaxed within its symmetry and searched for lower magnetic states in small cells. Those phases were picked from lists of known and predicted crystals by earlier calculations and learned potentials' estimates, so one may have been missed. Unmeasured cells that seem to be only the host with a little of the guest weren't counted.", "The potentials depend on a compound of which our lists have no measured structure. If it isn't really so stable, the defect would usually cost less."], "on HSE06": ["Our DFT code then relaxed the perfect cell and three of the defect's structures in HSE06, on the same lattice. The perfect cell's atoms moved by up to 0.01 Å, which gained 0.01 eV, and the defect's structures were given the same moves beforehand. The valence-band top and the gap of 4.54 eV are HSE06's by our DFT code for the crystal's own cell, whose atoms were relaxed likewise, but on a k-mesh and with its symmetry kept. That widened the gap by 0.01 eV.", "At each structure's end our DFT code searched for a lower electronic state, with the net spin free. The atoms were held in that search, so it can miss a state that is lower only once they have moved. For the states that count it found none more than 0.03 eV lower.", "With r²SCAN, VASP also relaxed the states that are stable or nearly so in a larger supercell, of 128 atoms whose images lie 12.0 Å apart, and corrected them likewise. That changed their energies by −0.01 eV at +1. HSE06 wasn't run in that cell, and its energies at those charges are given the same changes. Any other charge takes the change of the nearest one that was repeated.", "As the Fermi level rises through the gap, the defect's charge goes from +1 to 0. (+1/0) is shallow: no deeper state of its electron was found, and a hydrogen-like model with a calculated band mass of 0.3 free-electron masses binds it by roughly 0.054 eV. No negative state was found to be stable in the gap.", "Counting from the valence-band top, the study from r²SCAN's energies, in HSE06's gap of 4.53 eV on r²SCAN's structure, has (+1/0) shallow, about 0.054 eV from the conduction-band bottom by a hydrogen-like model.", "At a charge of +1, it has 4 N at 1.87 to 2.26 Å and 3 Al at 2.20 to 2.25 Å.", "In HSE06 some of the charge is in a band at a charge of 0, so that state is left out.", "The defect's own relaxation in HSE06 gained 0.01 eV at +1 and 0.02 eV at −1.", "These further numbers aren't settled. A state at a charge of 0 isn't counted, since some of the charge is in a band. If it is counted, then by HSE06's own states, at +1, 0 and −1, (+1/0) lies 0.49 eV inside the conduction band. The energy of so spread an electron depends on the cell. At its one k-point, the perfect crystal's lowest empty level lies 0.94 eV above the conduction-band bottom, and the electron gains up to 0.19 eV by exchange with itself.", "A shallow level's depth isn't the hybrid's own, since the model takes the mass and permittivity that the study in r²SCAN used. HSE06 often makes so wide a gap too narrow, by a few tenths of an eV or, in the widest, by over 2 eV, so levels may lie further from one edge or both than is given, and one just inside the true gap may be missed."], "on DD-RSH-CAM": ["Our DFT code then relaxed the perfect cell and three of the defect's structures in DD-RSH-CAM, on the same lattice. The perfect cell's atoms moved by up to 0.01 Å, which gained 0.01 eV, and the defect's structures were given the same moves beforehand. The valence-band top and the gap of 5.22 eV are DD-RSH-CAM's by our DFT code for the crystal's own cell, whose atoms were relaxed likewise, but on a k-mesh and with its symmetry kept. That widened the gap by 0.01 eV. DD-RSH-CAM's share of exact exchange falls from 100% at short range to 22% at long range, which is the inverse of the crystal's electronic permittivity, and is half way between at 0.3 Å.", "At each structure's end our DFT code searched for a lower electronic state, with the net spin free. The atoms were held in that search, so it can miss a state that is lower only once they have moved. For the states that count it found none more than 0.03 eV lower.", "With r²SCAN, VASP also relaxed the states that are stable or nearly so in a larger supercell, of 128 atoms whose images lie 12.0 Å apart, and corrected them likewise. That changed their energies by −0.01 eV at +1. DD-RSH-CAM wasn't run in that cell, and its energies at those charges are given the same changes. Any other charge takes the change of the nearest one that was repeated.", "As the Fermi level rises through the gap, the defect's charge goes from +1 to 0. (+1/0) is shallow: no deeper state of its electron was found, and a hydrogen-like model with a calculated band mass of 0.3 free-electron masses binds it by roughly 0.054 eV. No negative state was found to be stable in the gap (though the crossing (+1/−1) lies only 0.41 eV inside the conduction band).", "Counting from the valence-band top, the study from r²SCAN's energies, in HSE06's gap of 4.5 eV, has (+1/0) shallow, about 0.054 eV from the conduction-band bottom by a hydrogen-like model.", "At a charge of +1, it has 4 N at 1.87 to 2.27 Å and 3 Al at 2.19 to 2.25 Å.", "In DD-RSH-CAM some of the charge is in a band at a charge of 0, so that state is left out.", "The defect's own relaxation in DD-RSH-CAM gained 0.01 eV at +1 and 0.03 eV at −1.", "These further numbers aren't settled. A state at a charge of 0 isn't counted, since some of the charge is in a band. If it is counted, then by DD-RSH-CAM's own states, at +1, 0 and −1, (+1/0) lies 0.29 eV inside the conduction band. The energy of so spread an electron depends on the cell. At its one k-point, the perfect crystal's lowest empty level lies 1.04 eV above the conduction-band bottom, and the electron gains up to 0.44 eV by exchange with itself.", "A shallow level's depth isn't the hybrid's own, since the model takes the mass and permittivity that the study in r²SCAN used."]}, "run_times": ["HSE06 single point, with a search for lower states, in our DFT code (64 atoms): 96 s on 8 vCPUs (AMD EPYC).", "HSE06 relaxation, with a search for lower states, in our DFT code, 4 runs (64 to 65 atoms): 145 to 267 s each on 8 vCPUs (AMD EPYC, Intel Xeon).", "HSE06 band edges of the host in our DFT code (16 atoms): 20 s on 16 vCPUs (AMD EPYC).", "HSE06 relaxation of the host's own cell in our DFT code (16 atoms): 82 s on 8 vCPUs (Intel Xeon).", "HSE06 band edges of the host in our DFT code (16 atoms): 69 s on 8 vCPUs (Intel Xeon).", "DD-RSH-CAM single point, with a search for lower states, in our DFT code (64 atoms): 427 s on 8 vCPUs (Intel Xeon).", "DD-RSH-CAM relaxation, with a search for lower states, in our DFT code, 4 runs (64 to 65 atoms): 238 to 370 s each on 8 vCPUs (AMD EPYC, Intel Xeon).", "DD-RSH-CAM band edges of the host in our DFT code (16 atoms): 29 s on 16 vCPUs (AMD EPYC).", "DD-RSH-CAM relaxation of the host's own cell in our DFT code (16 atoms): 123 s on 8 vCPUs (Intel Xeon).", "DD-RSH-CAM band edges of the host in our DFT code (16 atoms): 55 s on 8 vCPUs (Intel Xeon).", "HSE06 single point of a reference in our DFT code (1 atoms): 15 s on 8 vCPUs (Intel Xeon).", "r²SCAN single point, with a search for lower states, in our DFT code, 2 runs (64 to 65 atoms): 30 to 45 s each on 8 vCPUs (AMD EPYC, Intel Xeon).", "r²SCAN single point of a reference in our DFT code (1 atoms): 6 s on 8 vCPUs (Intel Xeon)."]}